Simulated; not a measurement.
{"material": "ZrO2 with Sc on 12.5% of the cation sites and compensating vacancies on 3.12% of the O sites, as a (111) film at 0% biaxial strain", "series": ["ZrO2 with 2n Sc on cation sites and n anion vacancies, in a cell of 32 formula units, as a (111) film at 0% strain: the number n changes", "Fluorite oxides with 4 Sc on cation sites and 2 anion vacancies, in a cell of 32 formula units, as a (111) film at 0% strain: the host changes", "ZrO2 with 4 X on cation sites and 2 anion vacancies, in a cell of 32 formula units, as a (111) film at 0% strain: the element X changes", "ZrO2 with 4 Sc on cation sites and 2 anion vacancies, in a cell of 32 formula units, as a (111) film: the strain changes"], "method": "Plane-wave PAW DFT in our DFT code, with static nuclei, in a neutral periodic cell of 32 formula units, Zr28Sc4O62. Structures were searched with the learned potential PET-MAD, which also proposed the steps, and relaxed on r²SCAN+rVV10's forces at the k-point (¼, ¼, ¼). Values in r²SCAN, PBEsol and LDA are each relaxed again in that functional, on its own lattice, and HSE06's are single points on the r²SCAN+rVV10 structures. Energies, gaps and charges are taken on four k-points that include Γ, after a search for lower electronic states, which also tries spin in the main method, and in the others if the gap is narrow. A gap is between the last filled and the first empty level there, a defect's included. The smooth cutoff is centred at 570 eV, or 510 eV in HSE06. The film is a bulk cell with no surfaces, whose plane is held at this strain from the same composition's stress-free polar phase (positive is tensile). It can stretch and shear out of that plane. The polar phase's long axis is a, its polar and spacer layers alternate along b, and its polar axis is c. Space groups are those of the pure oxides. The starting state was tested for a plateau by relaxing its atoms further, towards 0.001 eV/Å, and then its cell if they moved, and any fall of over 0.5 meV per formula unit was kept. The reversed states and any minimum on a route weren't tested so. The cations are in one fixed quasi-random arrangement. Coordinations are Hoppe's effective ones, with their weighted bond lengths. The dopants' and vacancies' sites aren't searched again in the reversed state, so it can differ in energy. Uniform reversal is a climbing elastic band on which the rows of anions along c are held in step, as is the ions' net shift along a and b. The atoms are otherwise free. A barrier is its top over the starting state. That top wasn't tested for a second unstable direction, so a lower way may lie beside it. The polarisation is half the charge that a reversal moves along c, by Berry phases. Those phases, and the images' and the reversed state's energies, are at (¼, ¼, ¼). The steepest slope is the field along c at which the band's own path would run downhill throughout. Nothing is relaxed in a field, so it only estimates the intrinsic coercive field. Real films switch by nuclei and moving walls, at lower fields. The free path holds no atoms, and its barrier depends on the cell's size. It was searched with PET-MAD, on which its way between the saddles rests. The other methods have only the saddle that is highest in the main one.", "known_errors": ["The checks against measurements give mean differences, for r²SCAN+rVV10 unless another method is named. Our marks were set beforehand. A value's is in brackets, and changes between compositions or stresses have to be within 50% of their size, with 80% going the right way.", "The polarisation by the tetragonal route, against spontaneous ones inferred from Y-doped HfO2 films: 12% off on 3 values (mark 20%). This met our marks.", "That polarisation, against √3 times the remanent one of (111) HfO2 films with Ce, Y or Zr: 2.1 times as large on 5 values (mark 20%); the changes are 46% off; 2 of 2 go the right way. This missed our marks. A remanent value counts only the part of a film that is polar and switches.", "The steepest slope of a uniform reversal's energy against its polarisation, on the route where it's least, against the coercive fields along c of (111) HfO2 films with Ce, Y or Zr: 7.7 times as large on 5 values (mark 50%). This missed our marks. Films switch by nuclei and moving walls.", "Barriers have no measured values. Other dopants weren't checked, nor the effects of vacancies or strain.", "VASP's r²SCAN+rVV10 differs by 4% on 22 barriers (of 74 meV per formula unit on average).", "In undoped crystals, on 24 barriers (of 106 meV per formula unit on average), the differences from the RPA are 5% for r²SCAN+rVV10, 7% for r²SCAN, 5% for PBEsol, 9% for LDA and 12% for HSE06.", "The free path is searched twice, the second time harder, and the lower sound one is kept. ", "Our DFT code warns that the Berry phases' mesh is coarse, but 2×2×4 k-points changed 15 polarisations by 0.3% at most.", "Another quasi-random arrangement of the dopants changed 48 uniform barriers by 11% on average, and 37 meV per formula unit at most."], "doubts": ["Some of these results are doubtful; see the notes after them."], "starting_state": {"r²SCAN+rVV10": {"a_b_c_A": [5.233, 5.065, 5.107], "volume_per_cation_site_A3": 33.84, "by_element": {"Sc": {"coordination": 6.2, "bond_A": 2.136, "bader_charge_e": 2.12}, "Zr": {"coordination": 6.5, "bond_A": 2.14, "bader_charge_e": 2.68}, "O": {"coordination": 3.4, "bond_A": 2.141, "bader_charge_e": -1.35}}, "mean_anion_shifts_from_fluorite_A": {"tetragonal_along_a": 0.307, "polar_along_c": 0.212, "antipolar_along_c": 0.208}, "mean_stress_in_the_plane_GPa": 0.4}, "gap_eV": {"r²SCAN+rVV10": 4.06, "HSE06": 5.19}}, "uniform_reversal": {"by the tetragonal structure": {"motion": "The threefold oxygens go back through their fluorite sites, and the same layers end polar.", "barrier_meV_per_formula_unit": {"r²SCAN+rVV10": 10.5, "r²SCAN": 12.3, "PBEsol": 10.5, "HSE06": 12.1}, "polarisation_uC_per_cm2": {"r²SCAN+rVV10": 39.4, "r²SCAN": 39.0, "PBEsol": 40.9}, "steepest_slope_as_a_field_there_and_back_MV_per_cm": {"r²SCAN+rVV10": [5.7, 4.9], "r²SCAN": [4.5, 3.6], "PBEsol": [5.4, 4.9]}, "reversed_state's_energy_meV_per_formula_unit": {"r²SCAN+rVV10": 6.0, "r²SCAN": 5.7, "PBEsol": 5.7}, "r²SCAN+rVV10": {"tetragonal_minimum": "yes", "note": "A structure on the way lies below both polar states, so they're only metastable against it.", "polarisation_normal_to_the_film_uC_per_cm2": 22.9, "anions'_mean_travel_against_the_cations_A": 0.435, "effective_charge_of_an_anion_over_that_travel_e": -1.98, "images": {"charge_switched_uC_per_cm2": [0.0, 5.0, 10.7, 16.5, 23.5, 30.7, 37.8, 45.9, 53.9, 62.4, 67.6, 73.5, 78.9], "energy_meV_per_formula_unit": [0.0, 1.4, 4.4, 6.1, 3.0, -4.2, -8.3, -3.1, 6.2, 10.5, 9.6, 7.4, 6.0], "largest_force_left_eV_per_A": 0.07}}, "top": {"r²SCAN+rVV10": {"a_b_c_A": [5.213, 5.084, 5.09], "angles_deg": [89.9, 90.3, 90.0], "volume_per_cation_site_A3": 33.73, "by_element": {"Sc": {"coordination": 6.1, "bond_A": 2.134, "bader_charge_e": 2.12}, "Zr": {"coordination": 6.5, "bond_A": 2.141, "bader_charge_e": 2.69}, "O": {"coordination": 3.4, "bond_A": 2.142, "bader_charge_e": -1.35}}, "mean_anion_shifts_from_fluorite_A": {"tetragonal_along_a": 0.271, "polar_along_c": -0.125, "antipolar_along_c": -0.116}, "mean_stress_in_the_plane_GPa": 0.5}, "gap_eV": {"r²SCAN+rVV10": 4.22, "HSE06": 5.36}}}, "with the layers changing roles": {"motion": "The spacer layers turn polar as the polar ones turn into spacers. Halfway is the Pbcn structure, or the tetragonal one where the antipolar shift vanishes.", "barrier_meV_per_formula_unit": {"r²SCAN+rVV10": 29.2, "r²SCAN": 27.8, "HSE06": 27.7}, "polarisation_uC_per_cm2": {"r²SCAN+rVV10": 38.3, "r²SCAN": 37.1}, "steepest_slope_as_a_field_there_and_back_MV_per_cm": {"r²SCAN+rVV10": [7.8, 3.4], "r²SCAN": [6.3, 2.6]}, "reversed_state's_energy_meV_per_formula_unit": {"r²SCAN+rVV10": 27.7, "r²SCAN": 26.4}, "antipolar_shift_near_halfway_A": {"r²SCAN+rVV10": 0.01, "r²SCAN": 0.01}, "r²SCAN+rVV10": {"note": "A structure on the way lies below both polar states, so they're only metastable against it.", "polarisation_normal_to_the_film_uC_per_cm2": 22.3, "anions'_mean_travel_against_the_cations_A": 0.424, "effective_charge_of_an_anion_over_that_travel_e": -1.97, "images": {"charge_switched_uC_per_cm2": [0.0, 4.4, 8.6, 13.6, 18.6, 23.9, 30.1, 38.6, 45.6, 51.6, 57.2, 62.6, 67.5, 72.1, 76.7], "energy_meV_per_formula_unit": [0.0, 1.4, 3.1, 5.8, 6.5, 4.3, 0.0, -3.5, 4.6, 14.3, 22.5, 27.5, 29.1, 28.6, 27.7], "largest_force_left_eV_per_A": 0.07}}, "top": {"r²SCAN+rVV10": {"a_b_c_A": [5.237, 5.08, 5.081], "angles_deg": [90.1, 90.2, 89.8], "volume_per_cation_site_A3": 33.8, "by_element": {"Sc": {"coordination": 5.8, "bond_A": 2.114, "bader_charge_e": 2.12}, "Zr": {"coordination": 6.4, "bond_A": 2.132, "bader_charge_e": 2.69}, "O": {"coordination": 3.3, "bond_A": 2.134, "bader_charge_e": -1.35}}, "mean_anion_shifts_from_fluorite_A": {"tetragonal_along_a": 0.297, "polar_along_c": -0.155, "antipolar_along_c": 0.153}, "mean_stress_in_the_plane_GPa": -0.8}, "gap_eV": {"r²SCAN+rVV10": 4.12, "HSE06": 5.25}}}, "across the cation planes": {"motion": "The threefold oxygens go on through a plane of cations, by the Pbcm structure. That moves charge the opposite way to the other two routes.", "barrier_meV_per_formula_unit": {"r²SCAN+rVV10": 166.5, "r²SCAN": 172.6, "PBEsol": 164.2, "HSE06": 189.3}, "polarisation_uC_per_cm2": {"r²SCAN+rVV10": 75.1, "r²SCAN": 75.1, "PBEsol": 74.3}, "steepest_slope_as_a_field_there_and_back_MV_per_cm": {"r²SCAN+rVV10": [18.4, 16.9], "r²SCAN": [19.0, 17.5], "PBEsol": [18.4, 16.9]}, "reversed_state's_energy_meV_per_formula_unit": {"r²SCAN+rVV10": 12.8, "r²SCAN": 12.4, "PBEsol": 12.8}, "r²SCAN+rVV10": {"polarisation_normal_to_the_film_uC_per_cm2": 43.6, "anions'_mean_travel_against_the_cations_A": 0.818, "effective_charge_of_an_anion_over_that_travel_e": -2.0, "images": {"charge_switched_uC_per_cm2": [0.0, 8.9, 21.0, 36.1, 54.1, 74.4, 95.5, 114.6, 130.7, 141.5, 150.1], "energy_meV_per_formula_unit": [0.0, 5.9, 37.1, 94.5, 145.0, 166.3, 143.5, 84.7, 35.0, 16.7, 12.8], "largest_force_left_eV_per_A": 0.07}}, "top": {"r²SCAN+rVV10": {"a_b_c_A": [5.269, 5.023, 5.053], "angles_deg": [91.0, 90.1, 90.0], "volume_per_cation_site_A3": 33.43, "by_element": {"Sc": {"coordination": 5.6, "bond_A": 2.108, "bader_charge_e": 2.11}, "Zr": {"coordination": 6.1, "bond_A": 2.122, "bader_charge_e": 2.67}, "O": {"coordination": 3.1, "bond_A": 2.11, "bader_charge_e": -1.34}}, "mean_anion_shifts_from_fluorite_A": {"tetragonal_along_a": 0.321, "polar_along_c": 0.613, "antipolar_along_c": 0.615}, "mean_stress_in_the_plane_GPa": 0.3}, "gap_eV": {"r²SCAN+rVV10": 3.58, "HSE06": 4.64}}}}, "easiest_uniform_route": {"r²SCAN+rVV10": "by the tetragonal structure", "r²SCAN": "by the tetragonal structure", "HSE06": "by the tetragonal structure"}, "lowest_free_path_found": {"search": "PET-MAD relaxed 14 paths, towards 3 reversed states. The one that was kept, by its r²SCAN+rVV10 top, began as the route by the tetragonal structure, taken as a moving front. It has 2 high summits in PET-MAD, of which r²SCAN+rVV10 refined 1.", "barrier_meV_per_formula_unit": {"r²SCAN+rVV10": 8.8, "r²SCAN": 10.7, "PBEsol": 8.5, "LDA": 4.9, "HSE06": 10.9}, "r²SCAN+rVV10": {"barrier_eV_per_cell": 0.28, "barrier_over_the_lowest_uniform_one": 0.84, "rows_of_oxygen_at_the_top": {"under a fifth of the way": 0, "on their way": 7, "over four fifths of the way": 1}}, "top": {"r²SCAN+rVV10": {"a_b_c_A": [5.207, 5.087, 5.092], "angles_deg": [89.9, 90.4, 90.0], "volume_per_cation_site_A3": 33.71, "by_element": {"Sc": {"coordination": 6.1, "bond_A": 2.134, "bader_charge_e": 2.12}, "Zr": {"coordination": 6.5, "bond_A": 2.143, "bader_charge_e": 2.69}, "O": {"coordination": 3.4, "bond_A": 2.143, "bader_charge_e": -1.35}}, "mean_anion_shifts_from_fluorite_A": {"tetragonal_along_a": 0.268, "polar_along_c": -0.116, "antipolar_along_c": -0.111}, "mean_stress_in_the_plane_GPa": 0.7}, "gap_eV": {"r²SCAN+rVV10": 4.21, "HSE06": 5.35}}}, "changes": {"from": "ZrO2 with Sc on 12.5% of the cation sites and compensating vacancies on 3.12% of the O sites, stress-free", "the barrier to uniform reversal by the tetragonal structure, in meV per formula unit": {"r²SCAN+rVV10": 0.5, "r²SCAN": 0.7, "PBEsol": 0.5, "HSE06": 0.5, "methods_agree_on_the_sign": "too close to tell among these, but there is no value in LDA", "note": "In the other case a cell that this rests on has partly collapsed towards another phase or variant. Its record lists a further doubt on this."}, "the barrier to uniform reversal across the cation planes, in meV per formula unit": {"r²SCAN+rVV10": 0.2, "r²SCAN": -0.7, "PBEsol": -0.3, "HSE06": -1.9, "methods_agree_on_the_sign": "too close to tell among these, but there is no value in LDA", "note": "In the other case a cell that this rests on has partly collapsed towards another phase or variant. Its record lists a further doubt on this."}, "the barrier on the lowest free path found, in meV per formula unit": {"r²SCAN+rVV10": 0.4, "r²SCAN": 0.4, "PBEsol": 0.4, "HSE06": 0.5, "methods_agree_on_the_sign": "too close to tell among these, but there is no value in LDA", "note": "In the other case a cell that this rests on has partly collapsed towards another phase or variant. Its record lists a further doubt on this."}, "the polarisation that reverses by the tetragonal structure, in μC/cm²": {"r²SCAN+rVV10": 0.0, "r²SCAN": 0.3, "PBEsol": -0.1, "methods_agree_on_the_sign": "too close to tell among these, but there is no value in LDA", "note": "In the other case a cell that this rests on has partly collapsed towards another phase or variant. Its record lists a further doubt on this."}, "the polarisation that reverses across the cation planes, in μC/cm²": {"r²SCAN+rVV10": -0.1, "r²SCAN": -0.2, "PBEsol": -0.2, "methods_agree_on_the_sign": "too close to tell among these, but there is no value in LDA", "note": "In the other case a cell that this rests on has partly collapsed towards another phase or variant. Its record lists a further doubt on this."}}, "r²SCAN+rVV10_structure_at_the_top_by_the_tetragonal_structure": {"cell_A": [[10.425, 0.04, -0.023], [-0.038, 10.168, -0.023], [-0.038, 0.04, 10.181]], "fractional_positions": {"Sc": "0.9804 0.0058 0.0278; 0.2585 0.5182 0.2897; 0.4921 0.5063 0.5174; 0.5136 0.7379 0.7493", "Zr": "0.9908 0.0114 0.5216; 0.0143 0.2488 0.2678; 0.0014 0.2528 0.7700; 0.9893 0.5065 0.0324; 0.9934 0.5059 0.5204; 0.0134 0.7488 0.2726; 0.0126 0.7444 0.7813; 0.2602 0.0047 0.2702; 0.2369 0.9983 0.7533; 0.2308 0.2199 0.0023; 0.2422 0.2544 0.5179; 0.2635 0.5068 0.7778; 0.2393 0.7366 0.0320; 0.2455 0.7406 0.5297; 0.5007 0.0147 0.0298; 0.4917 0.0051 0.5253; 0.5110 0.2487 0.2816; 0.4989 0.2589 0.7623; 0.5127 0.5149 0.0078; 0.5115 0.7406 0.2725; 0.7631 0.0091 0.2779; 0.7538 0.0014 0.7696; 0.7359 0.2497 0.0223; 0.7400 0.2472 0.5288; 0.7592 0.5088 0.2751; 0.7623 0.5125 0.7734; 0.7412 0.7603 0.0180; 0.7446 0.7473 0.5215", "O": "0.1379 0.1064 0.1401; 0.1104 0.1174 0.3888; 0.1361 0.1222 0.6360; 0.0967 0.1095 0.8882; 0.1052 0.3543 0.1128; 0.1624 0.3652 0.3740; 0.0852 0.3609 0.6183; 0.1655 0.3454 0.8578; 0.1393 0.6104 0.1546; 0.1125 0.6231 0.4045; 0.1435 0.6170 0.6532; 0.1127 0.6066 0.9019; 0.0846 0.8515 0.1157; 0.1742 0.8610 0.3739; 0.0936 0.8696 0.6309; 0.1795 0.8445 0.8671; 0.3863 0.1577 0.1392; 0.3588 0.1361 0.3950; 0.3861 0.1298 0.6476; 0.3485 0.0813 0.8977; 0.4087 0.3935 0.3651; 0.3435 0.3795 0.6385; 0.3986 0.3769 0.9032; 0.3917 0.6100 0.1451; 0.3632 0.6485 0.3968; 0.3896 0.6241 0.6442; 0.3681 0.6423 0.8941; 0.3396 0.8936 0.1074; 0.4248 0.9010 0.3624; 0.3514 0.8794 0.6383; 0.6378 0.1159 0.1497; 0.6121 0.1137 0.4030; 0.6356 0.1215 0.6538; 0.5903 0.1460 0.9054; 0.5732 0.3644 0.1272; 0.6698 0.3546 0.3705; 0.5896 0.3628 0.6235; 0.6539 0.3847 0.8820; 0.6480 0.6208 0.1393; 0.6117 0.6115 0.3916; 0.6448 0.6201 0.6429; 0.6188 0.6342 0.8887; 0.5824 0.8567 0.1212; 0.6720 0.8532 0.3648; 0.5970 0.8648 0.6189; 0.6269 0.8904 0.8819; 0.8869 0.1461 0.1456; 0.8615 0.1409 0.3983; 0.8876 0.1364 0.6447; 0.8424 0.1372 0.8919; 0.8336 0.3992 0.1183; 0.9190 0.3993 0.3631; 0.8388 0.3942 0.6236; 0.9131 0.3936 0.8750; 0.8925 0.6422 0.1471; 0.8614 0.6381 0.3960; 0.8974 0.6398 0.6465; 0.8638 0.6361 0.8989; 0.8309 0.9009 0.1228; 0.9215 0.8984 0.3688; 0.8396 0.8968 0.6186; 0.8999 0.8841 0.8745"}}, "notes_on_the_results": {"doubts": ["The cell that is listed as the polar phase is strongly distorted, and lies 25% of the way to the tetragonal phase. The other energies count from it.", "In LDA, the reversed state of the route by the tetragonal structure relaxed to a structure nearer to the tetragonal phase. It ended 0.15 Å rms from the pure tetragonal phase, with 0 atoms over 0.7 Å from its sites, and 10% of the way to the polar phase.", "In PBEsol, the reversed state of the route with the layers changing roles relaxed to a structure nearer to the tetragonal phase. It ended 0.15 Å rms from the pure tetragonal phase, with 0 atoms over 0.7 Å from its sites, and 7% of the way to the antipolar phase.", "In LDA, the reversed state of the route with the layers changing roles relaxed to a structure nearer to the tetragonal phase. It ended 0.15 Å rms from the pure tetragonal phase, with 0 atoms over 0.7 Å from its sites, and 10% of the way to the polar phase.", "In LDA, the reversed state of the route across the cation planes relaxed to a structure nearer to the tetragonal phase. It ended 0.16 Å rms from the pure tetragonal phase, with 0 atoms over 0.7 Å from its sites, and 11% of the way to the polar phase."]}, "run_times": ["tighter r²SCAN+rVV10 relaxations of the phases in our DFT code, 6 runs (94 atoms): 48 to 320 s each on 8 vCPUs (AMD EPYC, AMD EPYC 9755, Intel Xeon).", "one route's r²SCAN+rVV10 relaxations and elastic bands in our DFT code, with starts and steps from PET-MAD, 3 runs (94 atoms): 873 to 1,199 s each on 8 vCPUs (AMD EPYC 9755).", "a search for paths with PET-MAD, and its r²SCAN+rVV10 saddles in our DFT code, 2 runs (94 atoms): 703 to 1,446 s each on 16 vCPUs (Intel Xeon 6975P-C, Intel Xeon Platinum 8375C).", "r²SCAN+rVV10 single points in our DFT code, with a search for lower electronic states and Bader charges (94 atoms): 991 s on 8 vCPUs (AMD EPYC).", "the phases, bands and saddle relaxed again in r²SCAN, in our DFT code, with steps from PET-MAD, 2 runs (94 atoms): 112 to 1,648 s each on 8 vCPUs (AMD EPYC 9755, Intel Xeon).", "tighter r²SCAN relaxations of the phases in our DFT code, 2 runs (94 atoms): 42 to 266 s each on 8 vCPUs (AMD EPYC, AMD EPYC 9755).", "r²SCAN single points in our DFT code, with a search for lower electronic states (94 atoms): 455 s on 8 vCPUs (AMD EPYC).", "the phases, bands and saddle relaxed again in PBEsol, in our DFT code, with steps from PET-MAD, 2 runs (94 atoms): 68 to 1,252 s each on 8 vCPUs (AMD EPYC, AMD EPYC 9755).", "tighter PBEsol relaxations of the phases in our DFT code, 2 runs (94 atoms): 37 to 173 s each on 8 vCPUs (AMD EPYC, AMD EPYC 9755).", "PBEsol single points in our DFT code, with a search for lower electronic states (94 atoms): 111 s on 8 vCPUs (AMD EPYC).", "the phases, bands and saddle relaxed again in LDA, in our DFT code, with steps from PET-MAD, 2 runs (94 atoms): 99 to 649 s each on 8 vCPUs (AMD EPYC, AMD EPYC 9755).", "tighter LDA relaxations of the phases in our DFT code, 2 runs (94 atoms): 32 to 131 s each on 8 vCPUs (AMD EPYC, AMD EPYC 9755).", "LDA single points in our DFT code, with a search for lower electronic states (94 atoms): 66 s on 8 vCPUs (AMD EPYC).", "HSE06 single points in our DFT code, with a search for lower electronic states, 3 runs (94 atoms): 11 to 57 s each on one H100.", "r²SCAN+rVV10 single points in our DFT code, with a search for lower electronic states and Berry phases (94 atoms): 1,890 s on 8 vCPUs (AMD EPYC 9755).", "r²SCAN single points in our DFT code, with a search for lower electronic states and Berry phases (94 atoms): 2,310 s on 8 vCPUs (AMD EPYC 9755).", "PBEsol single points in our DFT code, with a search for lower electronic states and Berry phases (94 atoms): 364 s on 8 vCPUs (AMD EPYC 9755)."]}